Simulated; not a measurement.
{"formula": "LiAlTe2", "space_group": "I-42d", "property": "point defect", "of": {"defect": "Al vacancy"}, "method": {"name": "HSE06 supercell at one k-point, with the atoms held where r²SCAN+rVV10 left them after a search in PBEsol, and corrected for its size", "program": "VASP 6.6.1, with our DFT code for the band gap and the permittivities, and pydefect 0.10.1 for the correction", "known_error": "This sort of defect wasn't checked systematically, but donors' levels deeper than 0.1 eV were 0.3 eV from measured ones on average, and anion vacancies' 0.5 eV; it binds localised holes less deeply than our study in r²SCAN, by up to 2 eV in the widest gaps."}, "notes": ["Charges from +3 to −3 were calculated, in a supercell of 48 atoms whose images lie 11.6 Å apart. There, at one mean-value k-point, away from Γ, VASP relaxed 42 defect structures with PBEsol, and then, with r²SCAN+rVV10, the best at each charge that the defect held. A relaxation stops, often at its first step in the second functional, once it is predicted to gain under 4 meV more in the first or 8 meV in the second, and that gain is counted. One that runs out of steps may have up to 50 meV left. The size correction (after Kumagai and Oba) uses a static permittivity of 7.4 to 8.0 by axis.", "The remaining notes are on the crystal's structure and ground state.", "The gap in r²SCAN+rVV10 is typically 20 to 30% too narrow, by our tests.", "With spin–orbit coupling a gap in r²SCAN+rVV10 is usually too narrow, so it needn't be nearer the real one than the gap without."], "caution": "Some of these results are doubtful; see the notes after them.", "values": {"host_band_gap_eV": 3.08, "stable_charges": null, "transition_levels": [{"charges": "+2/+1", "above_valence_band_eV": null, "below_conduction_band_eV": null}, {"charges": "+1/-2", "above_valence_band_eV": null, "below_conduction_band_eV": null}, {"charges": "-2/-3", "above_valence_band_eV": 1.99, "below_conduction_band_eV": 1.09}]}, "structure": {"cell": {"a": 6.35, "c": 11.766}, "sites": [["Li", "4a", 0, 0, 0], ["Al", "4b", 0, 0, 0.5], ["Te", "8d", 0.2669, 0.25, 0.125]], "relaxed_in": "r²SCAN+rVV10", "starting_structure": "a measured one from the Crystallography Open Database"}, "ground_state": {"method": "r²SCAN+rVV10", "program": "our DFT code", "energy_above_hull_meV_per_atom": 0, "magnetic_order": "none"}, "notes_on_the_results": {"notes": ["VASP then ran HSE06 on five of the defect's structures and on the perfect cell, with the atoms held. Those are the states that were stable in r²SCAN or might become so, and the hybrid hasn't tested any other charge. The valence-band top is the perfect cell's highest level, moved by r²SCAN's step from its k-point to the true top, and the gap of 3.1 eV is HSE06's by our DFT code. These values leave out spin–orbit coupling, which narrows the ground state's gap by 0.22 eV.", "As the Fermi level rises through the gap, the defect's charge seems to go from +2 to +1, then −2, then −3. (+2/+1) isn't settled, and came out 0.03 eV above the valence-band top and 3.05 eV below the conduction-band bottom. (+1/−2) isn't settled: at a charge of −1, a further hole may well be held like the one before it, but this method can't show by how much. The charge of +1 may not be stable at all, since the state at a charge of −1 may lie lower. (−2/−3) lies 1.99 eV above the valence-band top and 1.09 eV below the conduction-band bottom.", "Counting from the valence-band top, the study from r²SCAN+rVV10's energies, in the same gap, has (+2/+1) at 0.03 eV; (+1/−2) unsettled at 1.14 eV; (−2/−3) at 2.26 eV. That study's energy at a charge of −2 isn't plain r²SCAN's, whose self-interaction tends to spread a carrier. The trapped hole's energy is taken from its orbital, as calculated in the same structure without that carrier. Not all of that study's levels are settled.", "At a charge of −3, its 4 nearest Te (at first 2.62 Å away) move about 0.1 Å inwards. At a charge of −2, with one unpaired electron and 82% of the atoms' spin on two Te, its 4 nearest Te (at first 2.62 Å away) move by 0.1 to 0.3 Å inwards. At a charge of +1, its 4 nearest Te (at first 2.62 Å away) move by 0.3 to 0.6 Å inwards, and 4 atoms have between them formed 2 Te–Te bonds of 2.83 Å. At a charge of +2, with one unpaired electron and 88% of the atoms' spin on four Te, one Te atom nearby moves 2.7 Å, into the empty site, and then has 3 Te at 2.87 to 2.95 Å.", "With self-interaction taken out, the study in r²SCAN traps a hole 2.26 eV from the valence-band top, at a charge of −2. Methods can differ by half an eV or more on such a carrier, even on one structure.", "At a charge of +2 at least one starting structure didn't settle, or rearranged the whole cell, and is left out. At a charge of −1 or above, the vacancy's holes can bond the anions around it in many ways. So further starting structures brought those anions together, or moved one towards the empty site. The most promising new structures, if any, were also relaxed in r²SCAN+rVV10, and count where it finds them clearly lower. A still lower one isn't ruled out. That near the valence-band top, and at so high a charge, (+2/+1) may not lie in the gap at all, given the error of the correction for the cell's size.", "These further numbers aren't settled. By HSE06's own states, at +2, +1, −2 and −3, (+1/−2) lies 1.34 eV above the valence-band top.", "At a charge of +2 it has in effect become Te on Al's site beside a vacancy of Te. No barrier to that change was calculated, so a plain vacancy may persist, with other levels. Only the nearest neighbours are listed, so longer bonds may be left out.", "HSE06 often makes so wide a gap too narrow, by a few tenths of an eV or, in the widest, by over 2 eV, so levels may lie further from one edge or both than is given, and one just inside the true gap may be missed."]}, "run_times": {"this_property": ["Our DFT code, r²SCAN single point, 2 runs (8 atoms): 8 s (36 k-points) and 10 s (200 k-points) on 4 vCPUs (AMD EPYC).", "Our DFT code, r²SCAN single point with band energies, 2 runs (8 atoms, 36 k-points): 7 s (bands at 10 k-points) and 14 s (bands at 49 k-points) on 4 vCPUs (AMD EPYC).", "Our DFT code, HSE06 single point with band energies (8 atoms, 75 k-points, bands at 4 k-points): 49 s on 16 vCPUs (AMD EPYC).", "Our DFT code, r²SCAN single point with band energies (8 atoms, 75 k-points, bands at 4 k-points): 7 s on 4 vCPUs (AMD EPYC).", "Our DFT code, r²SCAN DFPT Γ-point phonons, permittivity and Born charges with their ground state (8 atoms, 75 k-points, further k-points of its own for the field's response): 36 s on 16 vCPUs (AMD EPYC).", "pydefect, finite-size charge corrections, 57 runs: 2 to 5 s each on 4 vCPUs, summing to 2.2 min.", "Its runs, timed or not, include those on the perfect crystal, and the semilocal search for the defect's structures."]}}